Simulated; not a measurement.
{"formula": "BaLa4Cr4TiO15", "space_group": "C2/c", "property": "electric field gradients and quadrupole couplings", "method": {"name": "r²SCAN+U (U = 1 eV on Cr and 1.4 eV on Ti)", "program": "dft", "known_error": "In our tests on 74 crystals, none a known magnet or with a U, 83 quadrupole couplings lay typically 10% from the measured ones, but small ones can be far off, and in four salts with nearly degenerate d orbitals Fe's Mössbauer splittings were mostly 1.6 to 3 times too large."}, "notes": ["The gradients are for atoms at rest. Vzz is the tensor's principal value of largest size. A coupling is the size of eQVzz/h, for the isotope's tabulated quadrupole moment Q (Stone, IAEA, INDC(NDS)-0833, 2021). A site's number counts its element's sites in the structure's order.", "The gradients are those of the magnetic state, whose order, uneven filling of the orbitals or slight distortion can give a site a gradient or an asymmetry that the structure's symmetry forbids. Where it makes a site's atoms differ, the largest is given. An NQR line leaves out the hyperfine field of that order, which would split it.", "The remaining notes are on the crystal's structure and ground state.", "In our tests on oxides, the gap in r²SCAN with a U missed measured ones by 0.5 eV on average, and was about as often too wide as too narrow.", "r²SCAN+U can choose the wrong magnetic order, or give one to a crystal that really has none."], "caution": "Some of these results are doubtful; see the notes after them.", "structure": {"cell": {"a": 9.548, "b": 27.598, "c": 5.518, "beta": 124.76}, "sites": [["Ba", "4e", 0, 0.2497, 0.25], ["La", "4e", 0, 0.0502, 0.25], ["La", "4e", 0, 0.4494, 0.25], ["La", "4e", 0, 0.6481, 0.25], ["La", "4e", 0, 0.8509, 0.25], ["Cr", "8f", 0.2494, 0.4507, 0.9994], ["Cr", "8f", 0.2487, 0.1487, 0.4943], ["Ti", "4c", 0.25, 0.25, 0], ["O", "4e", 0, 0.1516, 0.25], ["O", "4e", 0, 0.3596, 0.25], ["O", "4e", 0, 0.5592, 0.25], ["O", "4e", 0, 0.7564, 0.25], ["O", "4e", 0, 0.9593, 0.25], ["O", "8f", 0.2277, 0.4916, 0.6858], ["O", "8f", 0.2307, 0.1069, 0.1882], ["O", "8f", 0.2324, 0.0915, 0.6934], ["O", "8f", 0.2366, 0.297, 0.7284], ["O", "8f", 0.2366, 0.3071, 0.2041]], "relaxed_in": "r²SCAN+U (U = 1 eV on Cr and 1.4 eV on Ti)", "starting_structure": "a calculated one from the Materials Project"}, "values": {"sites": {"Ba": {"Vzz_1e21_V_per_m2": -2.38, "asymmetry": 0.05, "isotope": "137Ba", "quadrupole_coupling_size_MHz": 13.6, "highest_NQR_line_MHz": 6.8}, "La1": {"Vzz_1e21_V_per_m2": 9.31, "asymmetry": 0.38, "Vzz_axis": "at 79° to its shortest bond (to O)", "isotope": "139La", "quadrupole_coupling_size_MHz": 46.4, "highest_NQR_line_MHz": 9.8}, "La2": {"Vzz_1e21_V_per_m2": -9.02, "asymmetry": 0.91, "Vzz_axis": "at 31° to its shortest bond (to O)", "isotope": "139La", "quadrupole_coupling_size_MHz": 44.9, "highest_NQR_line_MHz": 8.77}, "La3": {"Vzz_1e21_V_per_m2": 5.69, "asymmetry": 0.4, "Vzz_axis": "along c", "isotope": "139La", "quadrupole_coupling_size_MHz": 28.3, "highest_NQR_line_MHz": 5.97}, "La4": {"Vzz_1e21_V_per_m2": -11.7, "asymmetry": 0.16, "Vzz_axis": "at 29° to its shortest bond (to O)", "isotope": "139La", "quadrupole_coupling_size_MHz": 58.3, "highest_NQR_line_MHz": 12.5}, "Cr1": {"Vzz_1e21_V_per_m2": -0.64, "asymmetry": 0.2, "isotope": "53Cr", "quadrupole_coupling_size_MHz": 2.31, "highest_NQR_line_MHz": 1.16}, "Cr2": {"Vzz_1e21_V_per_m2": -0.96, "asymmetry": 0.46, "isotope": "53Cr", "quadrupole_coupling_size_MHz": 3.49, "highest_NQR_line_MHz": 1.81}, "Ti": {"Vzz_1e21_V_per_m2": -3.11, "asymmetry": 0.45, "isotope": "49Ti", "quadrupole_coupling_size_MHz": 18.6, "highest_NQR_line_MHz": 3.89}, "O1": {"Vzz_1e21_V_per_m2": 5.18, "asymmetry": 0.41, "isotope": "17O", "quadrupole_coupling_size_MHz": 3.2, "highest_NQR_line_MHz": 0.932}, "O2": {"Vzz_1e21_V_per_m2": 4.46, "asymmetry": 0.4, "isotope": "17O", "quadrupole_coupling_size_MHz": 2.76, "highest_NQR_line_MHz": 0.805}, "O3": {"Vzz_1e21_V_per_m2": 4.19, "asymmetry": 0.13, "isotope": "17O", "quadrupole_coupling_size_MHz": 2.59, "highest_NQR_line_MHz": 0.775}, "O4": {"Vzz_1e21_V_per_m2": -2.09, "asymmetry": 0.85, "isotope": "17O", "quadrupole_coupling_size_MHz": 1.29, "highest_NQR_line_MHz": 0.351}, "O5": {"Vzz_1e21_V_per_m2": 4.27, "asymmetry": 0.18, "isotope": "17O", "quadrupole_coupling_size_MHz": 2.64, "highest_NQR_line_MHz": 0.787}, "O6": {"Vzz_1e21_V_per_m2": 4.32, "asymmetry": 0.26, "isotope": "17O", "quadrupole_coupling_size_MHz": 2.67, "highest_NQR_line_MHz": 0.791}, "O7": {"Vzz_1e21_V_per_m2": 4.41, "asymmetry": 0.18, "isotope": "17O", "quadrupole_coupling_size_MHz": 2.73, "highest_NQR_line_MHz": 0.813}, "O8": {"Vzz_1e21_V_per_m2": 4.52, "asymmetry": 0.19, "isotope": "17O", "quadrupole_coupling_size_MHz": 2.8, "highest_NQR_line_MHz": 0.834}, "O9": {"Vzz_1e21_V_per_m2": 3.26, "asymmetry": 0.46, "isotope": "17O", "quadrupole_coupling_size_MHz": 2.02, "highest_NQR_line_MHz": 0.583}, "O10": {"Vzz_1e21_V_per_m2": 3.23, "asymmetry": 0.31, "isotope": "17O", "quadrupole_coupling_size_MHz": 2.0, "highest_NQR_line_MHz": 0.59}}}, "ground_state": {"method": "r²SCAN+U", "program": "dft", "energy_above_hull_meV_per_atom": 12, "magnetic_order": "antiferromagnetic"}, "notes_on_the_results": {"notes": ["Where the asymmetry is near 1, Vzz's sign and axis say little."]}, "run_times": {"this_property": ["r²SCAN+U single point with electric field gradients (100 atoms, 30 k-points, spin-polarised): 4.1 min on 32 vCPUs (Intel Xeon)."]}}